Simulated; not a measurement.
{"material": "amorphous SiO₂/largely crystalline HfO₂ with an oxide layer of 50% Ba and 50% Rb", "family": "dipole layers between amorphous silica and largely crystalline hafnia", "design": {"dopant": "Ba", "codopant": "Rb", "share": 50}, "added_cations_1e14_per_cm2": {"Ba": 3.63, "Rb": 3.63}, "method": "Learned potentials made this structure. NEP89 quenched the two films, and PET-MAD relaxed them, and then, with every mass set to 25 u, melted the middle of the stack at 5000 K, held it at 3200 K for 4.5 ps, cooled it to 1400 K in 9 ps and then to 100 K, and relaxed it. r²SCAN at 500 eV (PAW, Γ point, dipole correction) then relaxed it for up to 12 steps, towards 0.12 eV/Å. Atoms tagged 0 stayed where the potentials put them, and those tagged 2 moved as one body. The undoped stacks' and crystalline oxides' values were calculated beforehand in the DFT code, with the same PAW files. A threshold shift is the vacuum step of a blank, which is the same stack with a layer of HfO₂, less this stack's.", "check_against_measurements": "This method missed its check: for six elements, differences between mean shifts were 0.32 V off, where 0.25 was allowed and predicting no change gives 0.44. That supports a large change's direction, and not its size. The other quantities are unchecked. No measured shift was compared for Ba. No measured shift was compared for Rb.", "limits": "There is no silicon channel, gate metal or fixed charge, and the layer was put at the interface by hand. The potentials have no explicit long-range electrostatics. PET-MAD's energies favour large dipoles more than r²SCAN's do, so it probably exaggerates differences between layers. The slab's free faces can set its gap. The melt's height is fixed by an assumed volume for each oxide, which the added thickness mostly repeats.", "note": "This is one small glass. Its step scatters from glass to glass by 0.6 to 1.2 V, depending on the layer, so only the mean of many is a prediction. A state's shares are as the DFT code divides it among the atoms, and another division would give other shares.", "zero_of_the_shifts": "The blank only adds HfO₂ to HfO₂, which should shift nothing, yet its vacuum step lies 0.26 ± 0.05 V from that of the stack with no layer, for an unknown cause. So the zero of these shifts is unsure by about that much, and those from the blank were mostly more negative than the measured ones.", "threshold_shift_of_all_cells_V": {"mean": -1.64, "standard_error": 0.106, "cells": 126, "mean_from_the_stack_with_no_layer": -1.378}, "r2SCAN": {"vacuum_step_hafnia_less_silica_eV": -0.739, "slab_gap_eV": 3.233, "highest_filled_state_shares": {"O": 0.94, "Si": 0.06, "Hf": 0.0, "Ba": 0.0, "Rb": 0.0}, "lowest_empty_state_shares": {"O": 0.5, "Si": 0.07, "Hf": 0.02, "Ba": 0.16, "Rb": 0.24}, "threshold_shift_V": -0.884, "largest_force_left_eV_per_angstrom": 0.411, "dopants": {"Ba": {"effective_coordination_number": 4.77, "oxygen_bond_angstrom": 2.64, "share_of_its_oxygens_on_Si": 0.35, "share_of_its_oxygens_on_Hf": 0.71}, "Rb": {"effective_coordination_number": 4.87, "oxygen_bond_angstrom": 2.879, "share_of_its_oxygens_on_Si": 0.7, "share_of_its_oxygens_on_Hf": 0.35}}, "Si_O_Si_bridges": 44, "oxygens_on_one_Si": 8, "O_O_bonds": 0}, "structure_from_the_learned_potentials": {"cell_angstrom": [10.5, 10.5, 29.0], "elements": "O Si O Si O O O Si Si Si Si O O O O O O O Si O O O O O O O O Si Si O O O Si Si Si Si O O O O O Si O Si Si O O Si O O O Si Si Si O O Si O O O O O O O O O O Si Si O O Si O O O O Hf O Hf O Hf O O O O O O O Hf O O O O Hf O Hf Hf Hf Hf Hf O O O O O O O O Hf Hf O O O O O O O O Hf Hf O O Hf O Hf O O Hf O Hf O Hf O O Hf O Hf O Hf Hf O Hf O O O Ba Ba O O Rb O Rb O Rb O Ba Ba Rb", "tags": "11100011011101111000110011011101001011001111000111100000000100000100000112211211111112122112122122112222121111211122211212222222211211212212112211111111111111", "positions_angstrom": [[8.561, 6.974, 13.655], [4.187, 4.838, 12.152], [6.468, 2.674, 9.506], [8.991, 2.382, 6.126], [5.299, 9.043, 7.025], [9.316, 6.219, 5.04], [5.557, 4.214, 11.412], [9.26, 2.262, 11.167], [4.609, 7.704, 7.608], [1.89, 3.145, 10.686], [8.338, 0.218, 13.399], [4.01, 6.433, 11.615], [9.418, 9.768, 7.387], [10.497, 7.316, 11.9], [7.164, 5.314, 9.591], [2.816, 1.855, 10.384], [4.082, 5.37, 9.364], [3.86, 3.095, 7.913], [1.38, 1.75, 6.485], [6.755, 5.609, 5.032], [0.329, 2.776, 11.084], [4.399, 7.805, 9.255], [10.026, 8.776, 5.039], [5.055, 3.831, 5.774], [6.901, 10.343, 12.877], [8.687, 1.354, 9.878], [8.08, 2.36, 7.48], [3.49, 6.712, 10.083], [9.856, 7.864, 13.381], [0.509, 7.752, 14.456], [10.437, 7.407, 7.238], [1.897, 9.974, 10.057], [5.292, 5.45, 5.706], [2.692, 6.386, 6.057], [2.497, 0.642, 9.235], [8.342, 5.941, 8.666], [2.041, 2.438, 16.653], [9.766, 5.926, 9.599], [0.071, 2.704, 6.398], [8.96, 0.892, 5.421], [1.857, 4.086, 9.378], [6.839, 3.962, 10.447], [2.815, 3.972, 11.801], [0.242, 7.072, 10.339], [9.948, 10.167, 5.889], [8.339, 5.241, 7.225], [8.464, 3.611, 5.207], [7.489, 1.62, 8.771], [8.213, 3.538, 11.225], [9.439, 9.497, 13.257], [8.319, 0.764, 14.983], [4.161, 2.634, 6.391], [5.199, 0.071, 7.54], [8.218, 5.172, 5.606], [0.951, 0.298, 5.887], [2.693, 2.35, 5.719], [10.4, 7.28, 5.607], [2.547, 5.174, 7.15], [3.906, 0.121, 8.518], [10.281, 8.49, 9.661], [8.208, 7.57, 8.506], [5.4, 6.366, 7.073], [3.919, 6.022, 5.023], [6.625, 0.3, 8.248], [1.715, 1.569, 8.048], [9.108, 1.426, 12.535], [4.995, 1.237, 6.414], [9.597, 8.398, 8.237], [3.162, 4.442, 8.478], [3.12, 7.67, 6.951], [1.366, 6.71, 5.205], [8.227, 2.112, 16.046], [2.68, 4.491, 18.372], [1.886, 9.696, 23.973], [1.887, 6.198, 23.977], [0.148, 2.755, 20.244], [4.074, 4.37, 19.863], [1.884, 2.695, 23.974], [3.222, 7.934, 16.583], [0.142, 6.155, 20.334], [4.39, 0.924, 19.845], [2.97, 6.116, 20.21], [3.0, 2.506, 19.758], [5.489, 6.23, 20.25], [5.356, 9.59, 20.323], [4.291, 4.448, 21.964], [4.485, 4.824, 13.693], [9.541, 4.453, 21.963], [3.037, 7.946, 23.549], [4.933, 7.516, 17.939], [0.369, 0.929, 18.289], [9.544, 7.946, 21.964], [2.553, 7.946, 18.692], [3.034, 0.946, 23.546], [6.812, 0.948, 22.16], [1.527, 6.155, 18.742], [0.451, 9.696, 22.444], [5.702, 6.197, 22.448], [4.223, 7.871, 19.861], [9.312, 8.063, 19.885], [9.538, 0.952, 21.961], [1.566, 4.448, 22.159], [9.577, 9.7, 23.912], [9.575, 2.7, 23.913], [8.134, 6.468, 19.657], [9.579, 6.198, 23.919], [5.381, 1.224, 18.176], [8.139, 2.584, 19.942], [1.329, 9.61, 18.554], [9.273, 4.444, 19.798], [6.816, 4.449, 22.158], [9.506, 2.985, 15.673], [0.152, 4.52, 18.298], [7.291, 6.679, 16.616], [4.287, 0.947, 21.964], [7.138, 6.197, 23.977], [4.328, 9.698, 23.921], [2.084, 6.336, 16.666], [6.724, 2.713, 18.396], [8.283, 0.948, 23.545], [2.068, 9.58, 16.662], [4.328, 6.195, 23.917], [8.287, 7.947, 23.548], [1.571, 7.947, 22.158], [3.034, 4.445, 23.548], [7.135, 2.7, 23.975], [6.818, 7.946, 22.16], [5.698, 2.699, 22.447], [7.137, 9.696, 23.974], [9.326, 0.956, 19.696], [0.206, 9.71, 20.346], [5.699, 9.696, 22.448], [8.308, 9.728, 19.454], [4.222, 8.17, 14.97], [0.448, 2.698, 22.444], [7.922, 4.442, 18.253], [8.285, 4.448, 23.547], [1.562, 0.947, 22.157], [1.437, 2.825, 18.477], [0.45, 6.198, 22.448], [5.506, 2.776, 20.317], [6.635, 6.065, 18.323], [4.293, 7.953, 21.966], [4.325, 2.697, 23.916], [8.308, 1.478, 17.612], [9.74, 5.718, 15.903], [6.195, 6.845, 14.321], [6.761, 2.801, 16.182], [1.874, 6.853, 10.086], [7.004, 8.809, 10.691], [2.9, 10.191, 19.553], [2.486, 8.706, 12.726], [0.041, 7.898, 18.311], [4.892, 1.521, 12.463], [5.357, 4.404, 18.226], [0.649, 0.872, 15.373], [3.896, 3.974, 16.081], [6.752, 9.621, 17.019]]}, "structure_after_r2SCAN": {"cell_angstrom": [10.5, 10.5, 29.0], "elements": "O Si O Si O O O Si Si Si Si O O O O O O O Si O O O O O O O O Si Si O O O Si Si Si Si O O O O O Si O Si Si O O Si O O O Si Si Si O O Si O O O O O O O O O O Si Si O O Si O O O O Hf O Hf O Hf O O O O O O O Hf O O O O Hf O Hf Hf Hf Hf Hf O O O O O O O O Hf Hf O O O O O O O O Hf Hf O O Hf O Hf O O Hf O Hf O Hf O O Hf O Hf O Hf Hf O Hf O O O Ba Ba O O Rb O Rb O Rb O Ba Ba Rb", "tags": "11100011011101111000110011011101001011001111000111100000000100000100000112211211111112122112122122112222121111211122211212222222211211212212112211111111111111", "positions_angstrom": [[8.107, 7.122, 12.831], [4.146, 4.776, 12.14], [6.458, 2.663, 9.504], [8.991, 2.382, 6.126], [5.299, 9.043, 7.025], [9.316, 6.219, 5.04], [5.549, 4.21, 11.407], [9.269, 2.25, 11.127], [4.609, 7.704, 7.608], [1.86, 3.133, 10.63], [8.369, 0.144, 13.157], [3.968, 6.383, 11.625], [9.418, 9.768, 7.387], [10.577, 7.196, 11.872], [7.168, 5.293, 9.581], [2.771, 1.836, 10.342], [4.09, 5.357, 9.364], [3.86, 3.095, 7.913], [1.38, 1.75, 6.485], [6.755, 5.609, 5.032], [0.304, 2.812, 11.008], [4.388, 7.783, 9.249], [10.026, 8.776, 5.039], [5.055, 3.831, 5.774], [6.982, 10.417, 12.478], [8.702, 1.366, 9.837], [8.08, 2.36, 7.48], [3.484, 6.691, 10.086], [9.543, 7.723, 13.127], [-0.173, 7.346, 14.455], [10.437, 7.407, 7.238], [1.905, 9.925, 10.029], [5.292, 5.45, 5.706], [2.692, 6.386, 6.057], [2.478, 0.61, 9.219], [8.342, 5.941, 8.666], [2.2, 2.108, 16.612], [9.769, 5.894, 9.56], [0.071, 2.704, 6.398], [8.96, 0.892, 5.421], [1.839, 4.08, 9.331], [6.834, 3.949, 10.449], [2.775, 3.944, 11.748], [0.254, 7.03, 10.296], [9.948, 10.167, 5.889], [8.339, 5.241, 7.225], [8.464, 3.611, 5.207], [7.485, 1.614, 8.766], [8.192, 3.501, 11.238], [9.435, 9.391, 13.098], [8.226, 0.613, 14.743], [4.161, 2.634, 6.391], [5.199, 0.071, 7.54], [8.218, 5.172, 5.606], [0.951, 0.298, 5.887], [2.693, 2.35, 5.719], [10.4, 7.28, 5.607], [2.547, 5.174, 7.15], [3.906, 0.121, 8.518], [10.289, 8.456, 9.657], [8.208, 7.57, 8.506], [5.4, 6.366, 7.073], [3.919, 6.022, 5.023], [6.625, 0.3, 8.248], [1.715, 1.569, 8.048], [9.235, 1.38, 12.46], [4.995, 1.237, 6.414], [9.597, 8.398, 8.237], [3.162, 4.442, 8.478], [3.12, 7.67, 6.951], [1.366, 6.71, 5.205], [8.208, 1.957, 15.766], [2.994, 4.095, 18.329], [2.189, 9.348, 23.917], [2.19, 5.85, 23.921], [0.463, 2.339, 20.216], [4.412, 4.073, 19.807], [2.188, 2.347, 23.918], [3.583, 7.684, 16.624], [0.472, 5.824, 20.28], [4.6, 0.702, 19.744], [3.29, 5.816, 20.106], [3.326, 2.36, 20.004], [5.838, 5.859, 20.216], [5.376, 9.32, 20.182], [4.594, 4.1, 21.908], [4.388, 4.649, 13.687], [9.844, 4.106, 21.906], [3.34, 7.599, 23.493], [5.263, 7.152, 17.909], [0.365, 0.574, 18.144], [9.848, 7.598, 21.908], [2.898, 7.892, 18.784], [3.337, 0.598, 23.49], [7.115, 0.601, 22.104], [1.85, 5.817, 18.685], [0.754, 9.348, 22.388], [6.005, 5.85, 22.392], [4.578, 7.469, 19.817], [9.666, 7.688, 19.824], [9.841, 0.604, 21.905], [1.869, 4.1, 22.103], [9.881, 9.352, 23.856], [9.879, 2.352, 23.857], [8.472, 6.109, 19.634], [9.882, 5.85, 23.863], [5.566, 0.996, 18.054], [8.456, 2.202, 19.794], [1.528, 9.366, 18.342], [9.618, 4.061, 19.73], [7.119, 4.101, 22.102], [9.498, 2.806, 15.354], [0.526, 4.125, 18.311], [7.633, 6.362, 16.598], [4.591, 0.599, 21.907], [7.442, 5.849, 23.92], [4.632, 9.351, 23.865], [2.426, 6.118, 16.69], [6.99, 2.41, 18.288], [8.586, 0.6, 23.489], [2.206, 9.178, 16.465], [4.632, 5.847, 23.861], [8.591, 7.599, 23.492], [1.874, 7.599, 22.102], [3.337, 4.097, 23.492], [7.438, 2.352, 23.919], [7.122, 7.598, 22.103], [6.001, 2.351, 22.391], [7.44, 9.348, 23.918], [9.607, 0.563, 19.748], [0.56, 9.359, 20.263], [6.002, 9.349, 22.392], [8.601, 9.345, 19.415], [4.56, 7.765, 15.002], [0.752, 2.35, 22.388], [8.263, 4.113, 18.186], [8.589, 4.1, 23.491], [1.866, 0.599, 22.101], [1.853, 2.316, 18.553], [0.754, 5.851, 22.392], [5.847, 2.428, 20.228], [6.993, 5.728, 18.287], [4.596, 7.605, 21.91], [4.628, 2.349, 23.86], [8.356, 1.245, 17.261], [10.018, 5.327, 15.988], [6.439, 6.226, 14.374], [6.808, 2.746, 15.988], [1.876, 6.809, 10.015], [6.789, 8.546, 10.708], [2.863, 10.73, 18.89], [2.36, 8.246, 13.236], [0.366, 7.503, 18.235], [4.897, 1.366, 12.026], [5.678, 4.117, 18.154], [0.587, 0.704, 15.392], [4.164, 3.531, 16.037], [7.063, 9.306, 16.864]]}, "run_times": ["melt and quench of 2 cells with the learned potential PET-MAD, 64 runs (158 atoms): 2,030 to 7,822 s each on 4 vCPUs (AMD EPYC, Intel Xeon).", "r²SCAN relaxation, 126 runs (158 atoms): 132 to 1,208 s each on 16 vCPUs (AMD EPYC, Intel Xeon).", "HSE06 single point, 4 runs (158 atoms): 403 to 913 s each on 16 vCPUs (AMD EPYC, Intel Xeon)."]}